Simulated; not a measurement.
{"formula": "HfTiO4", "space_group": "I4_1/a", "property": "point defect", "of": {"defect": "interstitial Ti"}, "method": {"name": "r²SCAN supercell at one k-point, searched from several starting structures in PBEsol, relaxed in VASP, given its energies by single points in our DFT code, corrected for its size, and set against HSE06's band edges", "program": "VASP 6.6.1 for the supercells' structures, with our DFT code for their energies, our DFT code for the band edges and the permittivity, our DFT code for the search for higher spins, and pydefect 0.10.1 for the correction", "known_error": "This sort of defect wasn't checked systematically, but donors' levels deeper than 0.1 eV were 0.4 eV from measured ones on average, and anion vacancies' 0.6 eV; formation energies were 0.5 eV off for Schottky and Frenkel pairs, nearly all in halides, and a like calculation of neutral oxygen vacancies was 0.8 eV off. All those tests but the oxygen vacancies' had VASP's energies for the supercells, and not our DFT code's. For those energies the cells weren't relaxed again in our DFT code, which would usually change the energies only slightly. A capture's relaxation and emission peak are more sensitive to that."}, "notes": ["Charges from +4 to 0 were calculated, in a supercell of 96 atoms whose images lie 9.9 Å apart. There, at one mean-value k-point, away from Γ, VASP relaxed 15 defect structures with PBEsol, and then, with r²SCAN, the best at each charge that the defect held. A relaxation stops, often at its first step in the second functional, once it is predicted to gain under 4 meV more in the first or 8 meV in the second, and that gain is counted. One that runs out of steps may have up to 50 meV left. The size correction (after Kumagai and Oba) uses a static permittivity of 16 to 34 by axis.", "The remaining notes are on the crystal's structure and ground state.", "In a wide-gap oxide of Ti, V, Nb, Ta, Mo or W, the gap in r²SCAN is typically 0 to 15% below the measured edge of absorption, by our tests."], "caution": "Some of these results are doubtful; see the notes after them.", "structure": {"origin_choice": 2, "cell": {"a": 4.944, "c": 10.421}, "sites": [["Hf", "4a", 0, 0.25, 0.125], ["Ti", "4b", 0, 0.25, 0.625], ["O", "16f", 0.1862, 0.0172, 0.2885]], "relaxed_in": "r²SCAN", "starting_structure": "a calculated one from the Alexandria database"}, "values": {"host_band_gap_eV": 4.97, "stable_charges": [4, 3, 2, 1, 0], "further_charges_may_be_stable": true, "transition_levels": [{"charges": "+4/+3", "above_valence_band_eV": 3.3, "below_conduction_band_eV": 1.67}, {"charges": "+3/+2", "above_valence_band_eV": 3.45, "below_conduction_band_eV": 1.51}, {"charges": "+2/+1", "above_valence_band_eV": 3.88, "below_conduction_band_eV": 1.09}, {"charges": "+1/0", "above_valence_band_eV": 4.12, "below_conduction_band_eV": 0.84}], "formation_energy_with_fermi_level_at_valence_band_top_eV": {"+4": -11.41, "+3": -8.11, "+2": -4.65, "+1": -0.78, "0": 3.35}, "formation_energy_with_fermi_level_in_mid_gap_eV": -1.47, "growth_for_these_energies": {"favours_the_defect": "most", "chemical_potentials_from_elements_at_0_K_eV": {"Ti": -1.98}, "in_equilibrium_with": ["the phases into which the crystal would decompose, in its place", "solid TiO₂ from the Materials Project", "solid Ti₅O₉"]}, "opposite_growth": {"chemical_potentials_from_elements_at_0_K_eV": {"Ti": -7.78}, "in_equilibrium_with": ["the phases into which the crystal would decompose, in its place", "O₂ gas at 1000 K and 1 bar", "solid TiO₂ from the Materials Project"], "adds_to_formation_energy_eV": 5.8}, "unpaired_electrons": {"+4": 0, "+3": 1, "+2": 2, "+1": 1, "0": null}, "capture_of_a_carrier": {"charge_before": 3, "captures": "hole", "zero_phonon_line_eV": 3.3, "relaxation_energy_eV": null, "mean_phonon_energy_meV": null, "huang_rhys_factor": null, "classical_barrier_to_nonradiative_capture_eV": null, "emission_peak_if_radiative_eV": null, "emission_width_at_300_K_eV": null}}, "ground_state": {"method": "r²SCAN", "program": "our DFT code", "energy_above_hull_meV_per_atom": 19, "magnetic_order": "none"}, "notes_on_the_results": {"notes": ["Aligned by the mean electrostatic potential, HSE06's valence-band top lies 0.67 eV below r²SCAN's, and its conduction-band bottom 0.64 eV above r²SCAN's, whose gap is 3.66 eV with the supercell's settings. These values leave out spin–orbit coupling, which hardly changes the ground state's gap. Unless it is said below, a deep level stays put while those edges move, so its depth changes by that edge's shift.", "The formation energies and levels are from single points in our DFT code with r²SCAN, at the same k-point, on the structures that VASP relaxed: the perfect cell's and the defect's at charges of +4, +3, +2, +1 and 0. The elements' energies are our DFT code's too, as the chemical potentials are. The structures, the spins, the orbitals that decide which states count and the relaxation that follows a capture are VASP's. So are r²SCAN's own gap and band edges above, and the energy by which the perfect crystal traps a carrier, which therefore compares only roughly with the energies here.", "At a charge of +4, it has 6 O at 1.81 to 2.03 Å, and one Ti atom has moved 1.0 Å away from it. At a charge of +3, with one unpaired electron and 76% of the atoms' spin on two Ti, it has 6 O at 1.86 to 2.07 Å, and one Ti atom has moved 0.8 Å away from it. At a charge of +2, with two unpaired electrons and 67% of the atoms' spin on two Ti, it has 6 O at 1.92 to 2.06 Å. At a charge of +1, with one unpaired electron and 81% of the atoms' spin on two Ti, it has 6 O at 1.92 to 2.09 Å. At a charge of 0, with two unpaired electrons and 71% of the atoms' spin on three Ti, it has 6 O at 1.91 to 2.12 Å.", "These energies put the crystal 19 meV per atom above its competing phases of other formulas, which is within the functional's error, so it is taken as level with them, which narrows the chemical potentials' range or fixes them. From its element at 0 K, whatever else that would form, it costs 1.98 eV less.", "Where a closed shell's last filled and first empty orbitals lay close in energy and were at least partly localised, our DFT code relaxed it in r²SCAN both without spin and as a triplet. For the charge of 0, where they lay 0.38 eV apart, the triplet was then relaxed in VASP too, and there it lies 0.11 eV lower than the closed shell, and so takes its place. So the spin at 0 is unsure in r²SCAN. The same test on that triplet gave a quintet, which puts an electron into the conduction band, and so isn't counted as a state of the defect; its total energy is 0.04 eV higher than the triplet's. With the true, wider gap the defect might hold such a quintet, so the spin at 0 is unsure in r²SCAN. No state with opposed spins and no net moment was sought.", "At a charge of +3 the defect can capture a hole from the valence-band top, which frees 3.30 eV. The energy that the atoms then give to phonons is too sensitive to the small forces that were left on the initial structure, so it isn't given, and nor is what follows from it. Any error in HSE06's gap passes into these energies. Transitions within Ti's own d or f shells weren't calculated. The hole is taken from its band's edge, though by this method it first traps itself in this crystal, by 0.51 eV, which would lower the zero-phonon line by as much.", "Where Ti has a partly filled d or f shell, its levels are less sure, since r²SCAN misplaces such a shell. No run was made at a negative charge, since the search stops where PBEsol shows no level of the defect's own for more electrons, so such a state isn't ruled out.", "O₂ is taken as no richer than at 1000 K and 1 bar, and all else is at 0 K. With the Fermi level less than 2.85 eV above the valence-band top its energy is below zero, so it would form until it had pushed the Fermi level back.", "The charge +3 is stable by only 0.08 eV, which is within this method's error, so it may not be stable at all. Each charge's spin was chosen at a k-point that splits degenerate levels, and in PBEsol unless another came close there or a triplet was run as above, so a higher one may be the true one. Only its likeliest places were calculated, so a lower one may have been missed. Only the nearest neighbours are listed, so longer bonds may be left out. In such a compound of Ti, HSE06's gap may be too wide as well as too narrow, and the levels' depths err with it. The edges' error also passes into the formation energies of charged states, and of those with a shallow or localised carrier."]}, "run_times": {"this_property": ["Our DFT code, r²SCAN single point (12 atoms, 75 k-points): 7 s on 4 vCPUs (Intel Xeon).", "Our DFT code, HSE06 single point with band energies (12 atoms, 4×4×4 k-mesh, bands at 3 k-points): 39 s on 16 vCPUs (AMD EPYC).", "Our DFT code, r²SCAN single point with band energies (12 atoms, 147 k-points, bands at 4 k-points): 9 s on 4 vCPUs (AMD EPYC).", "Our DFT code, r²SCAN DFPT Γ-point phonons, permittivity and Born charges with their ground state (12 atoms, 75 k-points, further k-points of its own for the field's response): 19 s on 16 vCPUs (AMD EPYC).", "pydefect, finite-size charge corrections, 19 runs: 2 to 5 s each on 4 vCPUs (AMD EPYC), summing to 61 s.", "Our DFT code, r²SCAN relaxation of a supercell's atoms, to compare its spins, 4 runs (97 atoms, 1 k-point): from 4.4 min (4 steps) to 18 min (spin-polarised, 13 steps) on 4 vCPUs (Intel Xeon), summing to 44 min.", "Our DFT code, r²SCAN single point, 6 runs (1 k-point): from 44 s (97 atoms, charged cell) to 2.6 min (97 atoms, spin-polarised, charged cell) on 4 vCPUs (Intel Xeon), summing to 9.1 min.", "Its runs, timed or not, include those on the perfect crystal, and any on an element, but not those behind its hull of competing phases."]}}